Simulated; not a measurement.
{"formula": "Hf3P2", "space_group": "Pnma", "property": "pair of antisites", "of": {"defect": "Hf and P on each other's sites", "charge": 0}, "method": {"name": "r²SCAN supercell, relaxed in a fixed cell", "program": "dft", "known_error": "It wasn't checked against measurement; in our tests larger cells changed it by up to 0.52 eV, and may change it by more where the two atoms aren't neighbours or leave their sites."}, "notes": ["Two nearby atoms of unlike elements, from among Hf and P, were exchanged in a supercell of 60 atoms that repeats every 9.8 Å, and all atoms were relaxed in the fixed cell.", "An element's sites are numbered in the order in which the structure lists them.", "The values leave out spin–orbit coupling."], "structure": {"cell": {"a": 10.174, "b": 3.583, "c": 9.823}, "sites": [["Hf", "4c", 0.0454, 0.25, 0.1269], ["Hf", "4c", 0.216, 0.25, 0.7983], ["Hf", "4c", 0.3745, 0.25, 0.0659], ["P", "4c", 0.307, 0.25, 0.5015], ["P", "4c", 0.4724, 0.25, 0.8222]], "relaxed_in": "r²SCAN", "starting_structure": "a measured one from the Crystallography Open Database"}, "values": {"energy_to_exchange_two_nearby_atoms_eV": 5.53}, "ground_state": {"method": "r²SCAN", "program": "dft", "energy_above_hull_meV_per_atom": 0, "magnetic_order": "none"}, "notes_on_the_results": {"notes": ["The cheapest pair that stays exchanged is Hf2–P1 (2.69 Å), whose exchange takes 5.53 eV.", "The mean distance to the atoms that were nearest to each site goes from 2.69 to 2.72 Å with P on Hf2's site (3 P and 1 Hf, which end at 2.41 to 3.12 Å) and from 2.67 to 3.02 Å with Hf on P1's site (6 Hf and 1 P, which end at 2.58 to 3.66 Å). Those atoms are each site's nearest before the swap, and needn't be so afterwards. The distances that shorten by 0.4 Å or more, to under 3.6 Å, are 1 Hf–P from 3.04 to 2.47 Å, 1 Hf–P from 3.58 to 2.54 Å, 1 Hf–P from 3.46 to 2.74 Å, 1 Hf–Hf from 4.33 to 3.43 Å, 1 Hf–P from 3.79 to 2.78 Å, 1 Hf–Hf from 4.54 to 3.56 Å and 2 more, which may include new bonds. In all, 1 P and 1 Hf move by 1.1 to 1.2 Å.", "A learned potential (PET-OMat) gave DFT its first guesses, and found no other low minimum by pushing the atoms around this pair, leaving aside any in which it goes back. Also relaxed: Hf3–P1 (2.65 Å), 0.02 eV higher; Hf3–P2 (2.62 Å), 0.53 eV higher; Hf1–P1 (2.64 Å), 1.09 eV higher; Hf2–P1 (3.06 Å), 1.17 eV higher; Hf2–P2 (2.62 Å), 1.28 eV higher. Part of that comparison is only on the relaxation's coarser k-points. Hf3–P2 (2.59 Å) doesn't count, since on relaxing one of the two atoms goes back to its own site. Further pairs were relaxed only with that potential, which puts Hf1–P2 (2.63 Å), Hf1–P1 (2.73 Å) and Hf2–P2 (2.75 Å) higher, though it can misrank them. The relaxation kept any symmetry that the pair has, which may be all that stops its atoms from going back."]}, "run_times": {"this_property": ["The learned potential PET-OMat, relaxations of a supercell with an antisite pair (60 atoms, 10 defect positions): 79 s on 16 vCPUs (AMD EPYC).", "r²SCAN relaxation in a fixed cell, 8 runs (60 atoms, 3×3×3 k-mesh): from 2.5 min (6 steps) to 6.6 min (19 steps) on 16 vCPUs (AMD EPYC), summing to 30 min.", "r²SCAN single point, 3 runs: from 28 s (20 atoms, 384 k-points) to 6.7 min (60 atoms, 128 k-points) on 16 vCPUs (AMD EPYC), summing to 13 min.", "r²SCAN single point (20 atoms, 81 k-points): 22 s on 4 vCPUs (AMD EPYC).", "Together these used 12 vCPU-hours.", "Its runs, timed or not, include those on the perfect crystal."]}}